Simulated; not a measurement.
{"material": "amorphous Si₄₇Y₃₁Al₂₂ oxide", "family": "silicate glasses and oxynitrides", "design": {"base": "Si", "second": "Al", "second_percent": 22, "third": "Y", "third_percent": 31, "fourth": null, "fourth_percent": 0, "nitrogen": 0}, "nominal_atomic_percent": {"Al": 8.04, "O": 63.44, "Si": 17.18, "Y": 11.33}, "method": "One cell of this glass, which learned potentials quenched from the melt and DFT then relaxed. One cell's values scatter about the glass's. Springs kept the hot anions from pairing. So fast a quench leaves more disorder than a real glass has, and the composition may really crystallise or unmix. VASP then calculated the cells in r²SCAN+rVV10 at one k-point, without spin. A cell counts as relaxed if no force is over 0.15 eV/Å. A learned potential proposes how the ions follow a strain or a field, and directions in which it slides are pinned. That can leave one cell's modulus a fifth too high. The moduli are Voigt's averages, an upper bound. Neighbours are counted within 1.32 times the cation's usual distance to its three nearest anions, and their means are over the cations. The mean bond length averages each kind of bond's median. The formation energy is from the elements' crystals and molecules, whose runs had their own cutoff and k-meshes, with no correction. The electrons' responses are plain r²SCAN's. The spectrum is of independent electrons on a finer mesh, with the empty bands raised by HSE06's shift. Tauc's line is fitted where α is 30,000 to 200,000 per cm, and no gap is given where it ends well below the cells' lowest transitions. The index is at 633 nm, from ε∞ in a finite field, with that spectrum's dispersion.", "check_against_measurements": {"summary": "Against measurements on dense films and bulk glasses of oxides and oxynitrides, this method's mean error, and its root-mean-square error in a change, were: density 1% low and 5% (45 cases); Young's modulus 18% low and 21% (29 cases); index 1% high and 3% (34 cases); dielectric constant κ 3% low and 37% (76 cases); Tauc gap 13% low and 23% (31 cases, and 1 with no value). Over amorphous materials of all sorts, they were 1% high and 2% for 50 bond lengths, and 1% high and 13% for 53 coordination numbers. No formation energy or thermal conductivity was compared.", "properties": {"density": {"bar": "met", "least_change_taken_as_resolved": "12%"}, "Young's modulus": {"bar": "missed, with an error in a change of 21% (23% among films), against a bar of 11% and 64% for predicting no change", "least_change_taken_as_resolved": "26%"}, "refractive index": {"bar": "missed, with an error in a change of 4.1% among films, against a bar of 3.5% and 19% for predicting no change", "least_change_taken_as_resolved": "7%"}, "dielectric constant κ": {"bar": "missed, with an error in a change of 37% (45% among films), against a bar of 15% and 90% for predicting no change", "least_change_taken_as_resolved": "45%"}, "Tauc gap": {"bar": "missed, with an error in a change of 23%, against a bar of 9% and 39% for predicting no change", "least_change_taken_as_resolved": "26%"}, "mean bond length": {"bar": "missed, with an error in a change of 2.7% among films, against a bar of 2% and 22% for predicting no change", "least_change_taken_as_resolved": "4%"}, "mean coordination number": {"bar": "missed, with an error in a change of 13% (15% among films), against a bar of 10% and 69% for predicting no change", "least_change_taken_as_resolved": "17%"}}}, "atoms_in_the_cell": {"Al": 9, "O": 64, "Si": 17, "Y": 11}, "density_g_per_cm3": 3.693, "youngs_modulus_gpa": 117.074, "mean_coordination": 5.108, "mean_bond_length_angstrom": 1.972, "formation_energy_ev_per_atom": -3.323, "bulk_modulus_gpa": 95.65, "shear_modulus_gpa": 45.167, "failures": [], "structure_from_the_learned_potential": {"cubic_cell_side_angstrom": 10.703, "positions_angstrom": {"Al": [[10.651, 4.736, 7.114], [10.421, 10.175, 6.836], [3.069, 7.269, 4.4], [5.528, 1.118, 1.638], [8.104, 10.518, 2.032], [6.005, 7.222, 0.081], [9.231, 9.6, 10.082], [5.68, 6.545, 3.53], [8.399, 7.496, 2.046]], "O": [[2.703, 7.992, 6.099], [2.096, 2.124, 0.822], [3.899, 0.594, 2.126], [5.861, 2.691, 2.083], [9.115, 0.193, 3.413], [6.386, 10.45, 2.308], [5.786, 8.33, 6.791], [4.427, 6.311, 5.128], [10.647, 8.451, 7.127], [8.621, 6.643, 6.547], [6.218, 4.844, 6.473], [6.624, 7.159, 1.767], [8.267, 1.094, 0.889], [4.46, 6.427, 10.492], [0.766, 9.881, 5.236], [9.368, 6.227, 1.424], [9.23, 10.306, 8.273], [0.45, 6.063, 8.18], [2.374, 1.943, 5.786], [3.648, 4.16, 6.349], [0.972, 4.99, 5.725], [9.649, 5.774, 4.416], [8.792, 9.079, 1.274], [0.125, 10.037, 10.66], [5.84, 4.761, 3.478], [0.47, 3.227, 7.798], [5.205, 8.852, 0.156], [7.319, 6.465, 4.3], [1.443, 8.052, 1.248], [9.218, 8.014, 3.591], [1.349, 6.985, 3.94], [1.097, 4.617, 3.081], [0.836, 0.61, 7.64], [1.197, 0.455, 2.459], [9.136, 5.022, 9.712], [3.015, 10.362, 6.67], [2.727, 4.848, 9.755], [5.606, 0.838, 10.608], [4.241, 6.15, 7.856], [7.423, 1.96, 4.794], [0.557, 4.534, 0.562], [3.101, 1.813, 8.387], [9.66, 2.746, 4.002], [7.64, 2.725, 9.538], [6.866, 6.898, 9.299], [5.073, 10.222, 8.594], [9.483, 0.783, 5.936], [2.885, 9.18, 3.98], [7.043, 1.431, 7.346], [7.951, 8.762, 5.534], [8.98, 3.596, 1.195], [2.639, 10.145, 0.319], [8.918, 4.005, 6.876], [5.668, 8.36, 4.076], [9.654, 7.938, 9.437], [4.993, 2.05, 6.102], [3.94, 6.993, 2.795], [3.895, 3.0, 3.894], [6.016, 10.539, 5.335], [1.646, 8.277, 9.247], [5.306, 4.16, 9.134], [10.115, 2.129, 10.099], [3.829, 4.37, 1.702], [7.411, 9.63, 9.806]], "Si": [[1.404, 9.096, 10.699], [2.292, 9.452, 5.491], [8.661, 2.408, 0.065], [4.834, 3.735, 2.739], [0.575, 5.553, 4.305], [2.282, 1.11, 7.189], [4.187, 5.309, 9.341], [9.011, 1.373, 4.52], [4.702, 5.382, 6.422], [6.333, 8.961, 5.407], [0.233, 7.599, 8.463], [9.68, 4.987, 0.482], [2.423, 0.68, 1.418], [8.632, 7.186, 4.965], [3.682, 2.825, 5.457], [6.408, 1.276, 5.894], [5.875, 10.052, 9.978]], "Y": [[9.352, 1.945, 7.937], [2.387, 5.797, 1.296], [3.897, 8.476, 7.923], [5.36, 1.984, 8.69], [0.375, 9.145, 3.076], [7.465, 4.909, 8.432], [7.949, 8.314, 7.861], [0.345, 2.791, 2.225], [7.887, 4.359, 4.894], [1.465, 3.093, 9.625], [4.551, 9.126, 2.354]]}}, "structure_relaxed_by_dft": {"cubic_cell_side_angstrom": 10.697, "positions_angstrom": {"Al": [[10.645, 4.719, 7.106], [10.416, 10.164, 6.828], [3.07, 7.266, 4.401], [5.552, 1.107, 1.644], [8.108, 10.507, 2.034], [5.999, 7.219, 0.08], [9.234, 9.578, 10.069], [5.673, 6.543, 3.532], [8.392, 7.499, 2.053]], "O": [[2.715, 7.993, 6.102], [2.099, 2.127, 0.814], [3.913, 0.593, 2.121], [5.875, 2.679, 2.1], [9.119, 0.186, 3.412], [6.389, 10.418, 2.311], [5.781, 8.311, 6.788], [4.426, 6.309, 5.121], [10.659, 8.44, 7.116], [8.624, 6.634, 6.55], [6.21, 4.838, 6.469], [6.619, 7.16, 1.766], [8.238, 1.115, 0.923], [4.45, 6.435, 10.488], [0.77, 9.882, 5.238], [9.361, 6.237, 1.424], [9.221, 10.283, 8.265], [0.458, 6.042, 8.17], [2.36, 1.946, 5.784], [3.631, 4.164, 6.348], [0.971, 4.97, 5.717], [9.642, 5.769, 4.409], [8.799, 9.073, 1.272], [0.125, 10.031, 10.647], [5.841, 4.764, 3.476], [0.464, 3.204, 7.788], [5.194, 8.845, 0.142], [7.315, 6.468, 4.295], [1.45, 8.05, 1.251], [9.218, 8.017, 3.595], [1.345, 6.984, 3.953], [1.1, 4.615, 3.072], [0.834, 0.596, 7.646], [1.209, 0.449, 2.459], [9.128, 5.032, 9.698], [3.023, 10.367, 6.671], [2.713, 4.855, 9.744], [5.607, 0.839, 10.607], [4.236, 6.152, 7.85], [7.42, 1.95, 4.782], [0.549, 4.535, 0.56], [3.098, 1.823, 8.39], [9.661, 2.745, 3.993], [7.623, 2.731, 9.539], [6.849, 6.896, 9.286], [5.082, 10.222, 8.579], [9.479, 0.78, 5.937], [2.885, 9.174, 3.977], [7.041, 1.446, 7.342], [7.943, 8.756, 5.531], [8.958, 3.617, 1.197], [2.643, 10.143, 0.312], [8.915, 3.997, 6.868], [5.653, 8.351, 4.073], [9.659, 7.922, 9.428], [4.985, 2.057, 6.091], [3.936, 6.98, 2.791], [3.888, 3.01, 3.888], [6.003, 10.531, 5.345], [1.65, 8.263, 9.242], [5.299, 4.169, 9.135], [10.097, 2.133, 10.115], [3.844, 4.361, 1.678], [7.414, 9.627, 9.816]], "Si": [[1.409, 9.091, 10.692], [2.3, 9.455, 5.492], [8.637, 2.416, 0.082], [4.84, 3.733, 2.732], [0.577, 5.547, 4.299], [2.275, 1.114, 7.193], [4.176, 5.317, 9.336], [9.011, 1.37, 4.518], [4.694, 5.381, 6.42], [6.321, 8.952, 5.404], [0.243, 7.581, 8.452], [9.668, 4.996, 0.48], [2.436, 0.685, 1.415], [8.63, 7.183, 4.967], [3.669, 2.829, 5.452], [6.399, 1.28, 5.889], [5.876, 10.049, 9.97]], "Y": [[9.34, 1.931, 7.945], [2.391, 5.795, 1.295], [3.903, 8.476, 7.934], [5.355, 1.995, 8.69], [0.379, 9.145, 3.077], [7.46, 4.902, 8.419], [7.94, 8.304, 7.857], [0.341, 2.785, 2.219], [7.878, 4.359, 4.887], [1.456, 3.102, 9.619], [4.54, 9.111, 2.339]]}}, "run_times": ["melt and quench on the learned potential PET-MAD-S 1.6 (with VASP's single points, to correct its pressure), 6 runs (96 to 104 atoms): 6,535 to 7,259 s each on 4 vCPUs (AMD EPYC).", "r²SCAN+rVV10 relaxation in VASP, 6 runs (96 to 104 atoms): 209 to 624 s each on 16 vCPUs (Intel Xeon).", "r²SCAN response to a field in VASP, 4 runs (96 to 104 atoms): 952 to 1,235 s each on 16 vCPUs (AMD EPYC, Intel Xeon).", "r²SCAN+rVV10 force constants in VASP, 4 runs (96 to 104 atoms): 425 to 654 s each on 16 vCPUs (AMD EPYC, Intel Xeon).", "r²SCAN+rVV10 elastic constants in VASP, 6 runs (96 to 104 atoms): 608 to 1,483 s each on 16 vCPUs (AMD EPYC, Intel Xeon).", "HSE06 levels in VASP, 4 runs (96 to 104 atoms): 157 to 286 s each on 16 vCPUs (AMD EPYC, Intel Xeon).", "r²SCAN optical spectrum in VASP, 4 runs (96 to 104 atoms): 410 to 914 s each on 16 vCPUs (AMD EPYC, Intel Xeon)."]}